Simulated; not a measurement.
{"series": "Core levels after adsorption of the hydrides of C, N, O and F on bare Al(111)", "what_changes": "the element", "about": "These values are gathered from the members' own records, and the series may have further members that aren't given here. A pair of members is compared in the methods that have both. The methods disagree on it if two put it in opposite orders, each by more than any stated margin, and it's otherwise too close to tell if one is within that margin. Signs are counted likewise. A percentage is null where the mean size is within the margin. Agreement between methods doesn't show that they're right.", "quantities": [{"quantity": "shift of the named atom's line from the free molecule's, in eV", "methods_and_checks": ["Plane-wave PAW DFT in VASP 6.6.1, as the difference of total energies with and without a core hole, corrected on a surface for the hole's periodic images. Each functional takes the same structure, which r²SCAN+rVV10 in our DFT code relaxed, mostly from a learned potential's proposal. Each element's binding energies are tied to one measured line, so the functionals' agreement on their size shows little, and it's their changes between members that test them. The runs have a frozen core, and on our test molecules r²SCAN's 2p shifts of Al, Si, P and S were on average 6 to 7% larger than all-electron PySCF's, by up to 0.6 eV, and some metals' were off by as large a share or more. A small shift whose initial- and final-state parts nearly cancel can be off by a larger one. A member with unlike atoms of an element gives the sort that its note names. Unless the quantity names an element, that atom can be of another element from one member to the next, as the one that binds comes first. Outside metals each face has its own zero, its vacuum level, so a change of binding energy between faces includes that of their potentials, and spectra wouldn't show it as it stands. Members can differ in their site and coverage, and their own records have the known errors."], "members": [{"member": "NH3", "note": "1s of N in NH3, bonded to 3 H, and to Al of the surface; counted from free NH3's N bonded to 3 H; its sort is unchecked against measurements", "r²SCAN": -0.6, "RPBE": -0.85, "PBEsol": -0.72}, {"member": "H2O", "note": "1s of O in H2O, bonded to 2 H, and to Al of the surface; counted from free H2O's O bonded to 2 H; its sort is unchecked against measurements", "r²SCAN": -1.54, "RPBE": -1.82, "PBEsol": -1.67}], "agreement": {"margin": 0.1, "all methods": {"on_each_member's_sign": {"agree": 2, "disagree": 0}, "on_each_pair's_order": {"agree": 1, "disagree": 0}}, "RPBE against r²SCAN": {"on_each_member's_sign": {"agree": 2, "disagree": 0}, "on_each_pair's_order": {"agree": 1, "disagree": 0}, "mean_difference": -0.265, "mean_absolute_difference_as_percent_of_the_mean_size": 24.8, "mean_absolute_difference_in_changes_between_members_as_percent_of_their_mean_size": 3.2}, "PBEsol against r²SCAN": {"on_each_member's_sign": {"agree": 2, "disagree": 0}, "on_each_pair's_order": {"agree": 1, "disagree": 0}, "mean_difference": -0.125, "mean_absolute_difference_as_percent_of_the_mean_size": 11.7, "mean_absolute_difference_in_changes_between_members_as_percent_of_their_mean_size": 1.1}}}, {"quantity": "shift from the substrate's own line, of a surface atom that the species has changed, in eV", "methods_and_checks": ["Plane-wave PAW DFT in VASP 6.6.1, as the difference of total energies with and without a core hole, corrected on a surface for the hole's periodic images. Each functional takes the same structure, which r²SCAN+rVV10 in our DFT code relaxed, mostly from a learned potential's proposal. Each element's binding energies are tied to one measured line, so the functionals' agreement on their size shows little, and it's their changes between members that test them. The runs have a frozen core, and on our test molecules r²SCAN's 2p shifts of Al, Si, P and S were on average 6 to 7% larger than all-electron PySCF's, by up to 0.6 eV, and some metals' were off by as large a share or more. A small shift whose initial- and final-state parts nearly cancel can be off by a larger one. A member with unlike atoms of an element gives the sort that its note names. Unless the quantity names an element, that atom can be of another element from one member to the next, as the one that binds comes first. Outside metals each face has its own zero, its vacuum level, so a change of binding energy between faces includes that of their potentials, and spectra wouldn't show it as it stands. Members can differ in their site and coverage, and their own records have the known errors."], "members": [{"member": "NH3", "note": "2p3/2 of surface Al bonded to 6 Al, and to N of the species; its sort is unchecked against measurements", "r²SCAN": 0.46, "RPBE": 0.47, "PBEsol": 0.46}, {"member": "H2O", "note": "2p3/2 of surface Al bonded to 9 Al, and to O of the species; its sort is unchecked against measurements", "r²SCAN": 0.52, "RPBE": 0.52, "PBEsol": 0.51}], "agreement": {"margin": 0.1, "all methods": {"on_each_member's_sign": {"agree": 2, "disagree": 0}, "on_each_pair's_order": {"agree": 0, "disagree": 0, "too_close_to_tell": 1}}, "RPBE against r²SCAN": {"on_each_member's_sign": {"agree": 2, "disagree": 0}, "on_each_pair's_order": {"agree": 0, "disagree": 0, "too_close_to_tell": 1}, "mean_difference": 0.005, "mean_absolute_difference_as_percent_of_the_mean_size": 1.0, "mean_absolute_difference_in_changes_between_members_as_percent_of_their_mean_size": null}, "PBEsol against r²SCAN": {"on_each_member's_sign": {"agree": 2, "disagree": 0}, "on_each_pair's_order": {"agree": 0, "disagree": 0, "too_close_to_tell": 1}, "mean_difference": -0.005, "mean_absolute_difference_as_percent_of_the_mean_size": 1.0, "mean_absolute_difference_in_changes_between_members_as_percent_of_their_mean_size": null}}}]}